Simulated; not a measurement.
{"series": "Guests put into the same voids of amorphous Ni₅₀Ta₅₀, in which only the guest changes", "guest": "Ge", "host": "amorphous Ni₅₀Ta₅₀", "what": "One extra Ge atom, put in turn into each cell's roomiest void and the roomiest that lies 4.5 Å or more from that, and the lowest way that was found out of the place in which it comes to rest. That can be the site of a host atom, which it has pushed away. These are single hops, often uphill or with neighbours moving too, and not a path across the film.", "method": "Plane-wave PAW DFT in our DFT code, in neutral cells at the host's own lattice, with a Gaussian smearing of 0.1 eV and no vibrational terms. r²SCAN relaxed the atoms to about 0.025 eV/Å, and ran climbing-image elastic bands to 0.06, at the one k-point (¼, ¼, ¼) and without the program's default test that a top has only one unstable direction. Its energies are single points with a search for lower electronic states, on a shifted 2×2×2 mesh, with a smooth cutoff centred on 510 eV, and are extrapolated to no smearing. PBEsol and RPBE have the same structures, scaled to the host's volume in that functional, with no relaxation or search of their own, so a very low barrier can come out negative. They start from r²SCAN's state, or for a foreign guest from V to Ni afresh, with a moment on it.", "search": "The learned potential PET-MAD-S 1.6 let the guest fall, up to six times, to any lower state that it found within 2 Å or behind a barrier under 0.3 eV. It then pulled it in up to 16 directions until it rested in a well 2 Å or more away, and relaxed up to six of those paths. r²SCAN ran up to four of the lowest. From r²SCAN's start, another learned potential then made bands to up to 32 points around the guest, and r²SCAN ran up to three of the lowest. Where r²SCAN met a lower start, both searches proposed again from there, for up to six rounds in all. r²SCAN's lowest band from the last start that moves the guest 1.8 Å or more is given, with any that ends in a well preferred.", "definitions": "The solution energy is the cell's with the guest, less the host's and that of an atom of the guest's element. Where the host relaxed to a lower state once the guest was taken out, that state is the reference (host_settled_by_eV). The barrier is the path's top over its start, and the top over the element is the sum of those two. Any settling of the glass along the path counts in its top and end. An element's reference is its crystal, relaxed in each functional: diamond-type Ge. A rate is (kT/h) exp(−barrier/kT), with that prefactor assumed, for a guest that is already at the start. It ignores the hop back, and so is no rate of diffusion. Neighbours lie within 0.45 Å of the sum of the two covalent radii. Charges and volumes are Bader's, and are null where the program warned of unstable basins at or beside the guest, and for Be, whose charges proved erratic. Moments are Hirshfeld's, and in a host that is otherwise no magnet a small one on the cell alone may be an artefact. atoms_near lists those within 3.6 Å of the guest, by their x, y and z from it in Å. band is at the one k-point, and gives each image's distance of the guest from its start in Å, and its energy in eV. Of the other bands, an unfinished one was usually stopped as too high, so its top is no saddle, and one to no well ends under 0.05 eV below its top. band's_warnings are the program's own codes. estimated_change_at_a_relaxed_volume_eV comes from the pressures and the bulk modulus, and isn't included in any value.", "lab_check": "This missed its check. In 16 scored cases in glasses of metals alone, the main method's mean barrier was on average 48% from the measured activation energy of diffusion (Hahn et al., 1987; Dörner and Mehrer, 1991; Sharma et al., 1994; Faupel et al., 2003; Rigoni et al., 2024), and too low in all, where our mark was 20%. So these single hops' barriers and rates shouldn't be taken for those of long-range diffusion. Changes between guests in one glass were off by a mean of 0.18 eV, or 65% of their measured size, and 8 of the 8 over 0.3 eV had the right sign. Ag's mean barrier in CuZr was 32% over a doubtful measurement that we had set aside beforehand. No solution energy was checked.", "known_errors": "Sites differ, so in nitrides and carbides a case's mean solution energy has a standard error of about 0.24 eV (34% of its typical size), and its mean barrier one of 0.23 eV (18%). In other hosts those are 0.16 eV (26%) and 0.18 eV (16%). A missed path leaves a barrier too high, and a missed site leaves a solution energy too high and usually its barrier too low. A settling of the glass that no run exposed counts as binding, and leaves a solution energy too low. The later rounds of the search lowered the first round's top by over 0.1 eV in 161 of 791 voids. In 5% of hops the motion across the top is chiefly the host's, so the barrier of the guest's own step may differ. In 15 cases, a search twice as hard from another seed moved 90 solution energies by a mean of 0.24 eV (31% of their mean size): 22 down and 14 up by over 0.1 eV, and at worst by 2.0. It moved 88 barriers by a mean of 0.29 eV (22% of their mean size): 22 down and 24 up by over 0.1 eV, and at worst by 2.5. It moved those 15 cases' mean barriers by a mean of 0.16 eV (12% of their mean size). Going from the one k-point to the mesh moved 1309 barriers of voids and vacancies by a mean of 0.05 eV (5% of their mean size), and a 3×3×3 mesh then moved 16 voids' barriers by a mean of 0.02 eV (1% of their mean size). VASP's r²SCAN, on the same structures, differed from 23 barriers by a mean of 0.005 eV (0.5% of their mean size). The test of a top's order left 13 voids' barriers unchanged, 12 of them in metallic glasses. Three more, in trial cells of nitrides, gave no comparison, as the repeat found a lower start. No larger cell was tried.", "the_host": {"cells": "3 periodic cells with no surface, chosen from four or five for a low energy and no strong Bragg peak, though so small a cell can be partly ordered or demixed. Learned potentials quenched them from the melt (NEP89, under 1 GPa, at about 2 and 8 K/ps). The learned PET-MAD-S 1.6 annealed each briefly and kept whichever of 450 or more local disturbances, swaps of unlike atoms among them, lowered it, and r²SCAN relaxed it to about zero stress. Such a glass can still settle further, and a deposited film can be more porous, less pure or crystalline.", "atoms_in_a_cell": {"Ni": 50, "Ta": 50}, "in_r²SCAN_without_spin": {"density_g_cm3": 13.91, "one_cell's_rough_bulk_modulus_GPa": 230, "states_at_the_Fermi_level_per_eV_and_atom": 0.83, "mean_Bader_charges_e": {"Ni": -0.81, "Ta": 0.81}}}, "over_the_voids": {"solution_energy_eV": {"count": 6, "mean": {"r²SCAN": -0.04, "PBEsol": -0.21, "RPBE": 0.0}, "r²SCAN's_range": [-0.4, 0.71], "r²SCAN's_standard_error": 0.17, "methods'_agreement_beyond_0.05_eV": {"on_each_member's_sign": {"agree": 5, "disagree": 0, "too_close_to_tell": 1}, "on_each_pair's_order": {"agree": 13, "disagree": 0, "too_close_to_tell": 2}}}, "barrier_eV": {"count": 6, "mean": {"r²SCAN": 1.25, "PBEsol": 1.21, "RPBE": 1.1}, "r²SCAN's_range": [0.78, 1.84], "r²SCAN's_standard_error": 0.2, "methods'_agreement_beyond_0.05_eV": {"on_each_member's_sign": {"agree": 6, "disagree": 0}, "on_each_pair's_order": {"agree": 12, "disagree": 0, "too_close_to_tell": 3}}}, "top_over_the_element_eV": {"count": 6, "mean": {"r²SCAN": 1.21, "PBEsol": 0.99, "RPBE": 1.1}, "r²SCAN's_range": [0.48, 2.52], "r²SCAN's_standard_error": 0.31, "methods'_agreement_beyond_0.05_eV": {"on_each_member's_sign": {"agree": 6, "disagree": 0}, "on_each_pair's_order": {"agree": 14, "disagree": 0, "too_close_to_tell": 1}}}}, "voids": [{"cell": 1, "solution_energy_eV": {"r²SCAN": -0.4, "PBEsol": -0.53, "RPBE": -0.26}, "barrier_eV": {"r²SCAN": 1.33, "PBEsol": 1.37, "RPBE": 1.28}, "top_over_the_element_eV": {"r²SCAN": 0.93, "RPBE": 1.02}, "end_over_start_eV": {"r²SCAN": 0.48, "PBEsol": 0.47, "RPBE": 0.45}, "log10_of_the_hop's_rate_per_s": {"100 °C": {"r²SCAN": -5.1, "PBEsol": -5.6, "RPBE": -4.4, "spread": 1.2}, "400 °C": {"r²SCAN": 3.2, "PBEsol": 2.9, "RPBE": 3.6, "spread": 0.7}}, "in_r²SCAN": {"start's_distance_from_the_void_Å": 1.0, "at_the_start": {"neighbours": {"Ni": {"count": 3, "shortest_Å": 2.34, "mean_Å": 2.35}, "Ta": {"count": 7, "shortest_Å": 2.61, "mean_Å": 2.79}}, "charge_e": -0.77, "volume_Å³": 15.7, "moment_μB": 0.0, "atoms_near": "Ni 1.17 1.32 -1.54; Ni 1.14 -1.17 -1.68; Ni -2.21 0.26 0.76; Ta 1.86 1.47 1.10; Ta -0.20 -0.79 2.49; Ta -1.48 -0.29 -2.14; Ta -1.01 -2.52 -0.44; Ta -0.87 2.21 1.68; Ta 1.34 -2.38 1.09; Ni 2.97 -0.08 -0.59; Ta -1.30 2.44 -1.36; Ni 2.93 -0.55 1.80; Ni 0.85 3.42 -0.24"}, "host_atoms_displaced_over_1_Å_at_the_start": {"Ni": 2}, "rise_in_the_cell's_pressure_on_insertion_GPa": 2.05, "estimated_change_at_a_relaxed_volume_eV": {"solution_energy": -0.08, "barrier": -0.06}, "at_the_top": {"neighbours": {"Ni": {"count": 3, "shortest_Å": 2.21, "mean_Å": 2.37}, "Ta": {"count": 6, "shortest_Å": 2.53, "mean_Å": 2.73}}, "charge_e": -0.71, "volume_Å³": 15.7, "moment_μB": 0.0, "atoms_near": "Ni -1.41 1.60 0.58; Ni 1.62 -0.19 -1.62; Ta 0.57 0.29 2.45; Ni -2.40 -0.42 -0.85; Ta -0.46 -2.26 -1.19; Ta -0.71 0.76 -2.41; Ta 2.00 -1.48 0.92; Ta -2.29 -0.59 1.74; Ni -0.15 -2.28 1.87; Ta 2.06 2.14 0.58; Ni 1.67 2.28 -1.93"}, "moving_most_across_the_top": "the guest", "at_the_end": {"neighbours": {"Ni": {"count": 5, "shortest_Å": 2.26, "mean_Å": 2.44}, "Ta": {"count": 5, "shortest_Å": 2.56, "mean_Å": 2.7}}, "charge_e": -0.64, "volume_Å³": 14.9, "moment_μB": 0.0}, "jump_Å": 2.5, "neighbours_left_behind": 4, "other_atoms_that_moved_over_1_Å": ["Ni 1.5", "Ta 1.5"], "band": [[0.0, 0.0], [0.1, 0.16], [0.6, 0.76], [1.3, 1.23], [1.8, 1.08], [2.2, 0.68], [2.5, 0.35]], "other_bands'_tops_eV": ["1.23", "1.23", "1.23"], "moved_with_spin": false, "rise_in_the_cell's_pressure_from_start_to_top_GPa": 0.61}}, {"cell": 1, "solution_energy_eV": {"r²SCAN": 0.12, "PBEsol": -0.03, "RPBE": 0.16}, "barrier_eV": {"r²SCAN": 0.78, "PBEsol": 0.7, "RPBE": 0.68}, "top_over_the_element_eV": {"r²SCAN": 0.9, "PBEsol": 0.67}, "end_over_start_eV": {"r²SCAN": 0.57, "PBEsol": 0.56, "RPBE": 0.56}, "log10_of_the_hop's_rate_per_s": {"100 °C": {"r²SCAN": 2.4, "PBEsol": 3.4, "RPBE": 3.7, "spread": 1.3}, "400 °C": {"r²SCAN": 7.3, "PBEsol": 7.9, "RPBE": 8.0, "spread": 0.7}}, "in_r²SCAN": {"start's_distance_from_the_void_Å": 0.4, "at_the_start": {"neighbours": {"Ni": {"count": 3, "shortest_Å": 2.34, "mean_Å": 2.38}, "Ta": {"count": 6, "shortest_Å": 2.54, "mean_Å": 2.65}}, "charge_e": -0.87, "volume_Å³": 15.4, "moment_μB": 0.0, "atoms_near": "Ni -2.28 -0.07 0.52; Ni -0.78 -0.70 -2.10; Ni 1.66 -0.10 1.81; Ta 0.78 2.28 0.80; Ta -0.11 -1.94 1.65; Ta 1.72 -1.55 -1.07; Ta -1.49 1.67 -1.35; Ta 1.61 1.07 -2.03; Ta -1.04 0.71 2.57; Ni -0.60 -2.77 -0.81; Ni 3.24 0.54 0.06; Ni -2.31 2.36 1.05"}, "host_atoms_displaced_over_1_Å_at_the_start": {}, "rise_in_the_cell's_pressure_on_insertion_GPa": 2.27, "estimated_change_at_a_relaxed_volume_eV": {"solution_energy": -0.1, "barrier": -0.01}, "at_the_top": {"neighbours": {"Ni": {"count": 4, "shortest_Å": 2.38, "mean_Å": 2.49}, "Ta": {"count": 6, "shortest_Å": 2.49, "mean_Å": 2.73}}, "charge_e": -0.79, "volume_Å³": 15.8, "moment_μB": 0.0, "atoms_near": "Ni 1.50 -0.62 1.74; Ni -1.16 -1.13 -1.78; Ta 0.23 2.12 1.29; Ni -2.37 -0.41 0.66; Ta 1.25 -2.02 -0.79; Ta -1.93 1.27 -1.20; Ni 2.64 0.54 0.06; Ta -0.58 -2.06 1.68; Ta 1.50 0.28 -2.33; Ta -1.46 0.45 2.88; Ta 0.82 2.99 -1.62; Ni -1.09 -3.28 -0.59; Ni -2.65 2.07 1.26"}, "moving_most_across_the_top": "the guest", "at_the_end": {"neighbours": {"Ni": {"count": 4, "shortest_Å": 2.44, "mean_Å": 2.62}, "Ta": {"count": 6, "shortest_Å": 2.62, "mean_Å": 2.75}}, "charge_e": -0.75, "volume_Å³": 16.8, "moment_μB": 0.0}, "jump_Å": 2.52, "neighbours_left_behind": 4, "other_atoms_that_moved_over_1_Å": ["Ta 2.2", "Ta 1.7", "Ni 1.2"], "band": [[0.0, 0.0], [0.1, 0.16], [0.3, 0.65], [0.6, 0.82], [1.1, 0.79], [1.5, 0.66], [1.8, 0.76], [2.1, 0.67], [2.5, 0.5]], "other_bands'_tops_eV": ["0.82", "1.54", "2.02", "1.43 (to no well)", "1.54 (unfinished)"], "moved_with_spin": false, "rise_in_the_cell's_pressure_from_start_to_top_GPa": 0.08}}, {"cell": 2, "took_the_site_of_a_host_atom": "Ta", "solution_energy_eV": {"r²SCAN": -0.24, "PBEsol": -0.42, "RPBE": -0.12}, "barrier_eV": {"r²SCAN": 0.95, "PBEsol": 0.91, "RPBE": 0.8}, "top_over_the_element_eV": {"r²SCAN": 0.71, "PBEsol": 0.49, "RPBE": 0.67}, "end_over_start_eV": {"r²SCAN": 0.48, "PBEsol": 0.59, "RPBE": 0.42}, "log10_of_the_hop's_rate_per_s": {"100 °C": {"r²SCAN": 0.0, "PBEsol": 0.6, "RPBE": 2.1, "spread": 2.1}, "400 °C": {"r²SCAN": 6.0, "PBEsol": 6.4, "RPBE": 7.2, "spread": 1.2}}, "in_r²SCAN": {"start's_distance_from_the_void_Å": 1.7, "at_the_start": {"neighbours": {"Ni": {"count": 1, "shortest_Å": 2.46, "mean_Å": 2.46}, "Ta": {"count": 8, "shortest_Å": 2.57, "mean_Å": 2.8}}, "charge_e": -1.01, "volume_Å³": 18.1, "moment_μB": 0.0, "atoms_near": "Ni -0.16 2.34 -0.71; Ta 1.72 0.71 -1.77; Ta -1.10 -1.91 1.40; Ta -2.63 0.50 0.01; Ta 2.45 0.01 1.26; Ta -1.02 0.75 2.55; Ta -1.20 -1.63 -2.02; Ta 1.01 -2.69 -0.62; Ni 1.72 2.34 0.62; Ta -1.73 1.19 -2.34; Ni 1.51 -2.40 1.81; Ni 1.44 -1.58 -2.80; Ni -0.55 3.09 1.62; Ni 3.29 -1.04 -0.97"}, "host_atoms_displaced_over_1_Å_at_the_start": {"Ni": 2, "Ta": 2}, "rise_in_the_cell's_pressure_on_insertion_GPa": 2.19, "estimated_change_at_a_relaxed_volume_eV": {"solution_energy": -0.09, "barrier": -0.04}, "at_the_top": {"neighbours": {"Ni": {"count": 3, "shortest_Å": 2.43, "mean_Å": 2.49}, "Ta": {"count": 7, "shortest_Å": 2.5, "mean_Å": 2.74}}, "charge_e": -0.91, "volume_Å³": 16.8, "moment_μB": 0.0, "atoms_near": "Ni 1.60 1.80 -0.36; Ta -1.55 0.07 1.95; Ni -0.42 1.80 -1.70; Ni -0.83 2.30 0.67; Ta 2.50 -0.57 0.28; Ta 0.95 -0.13 -2.41; Ta -1.17 -2.48 0.38; Ta -2.60 -0.18 -0.92; Ta 1.27 1.42 2.21; Ta 0.78 -1.49 2.54; Ni 1.38 -3.01 0.63"}, "moving_most_across_the_top": "Ta, 2.6 Å from the guest", "at_the_end": {"neighbours": {"Ni": {"count": 5, "shortest_Å": 2.19, "mean_Å": 2.36}, "Ta": {"count": 5, "shortest_Å": 2.63, "mean_Å": 2.88}}, "charge_e": -0.36, "volume_Å³": 14.7, "moment_μB": 0.0}, "jump_Å": 3.03, "neighbours_left_behind": 5, "other_atoms_that_moved_over_1_Å": ["Ta 1.9", "Ni 1.3", "Ni 1.3", "Ni 1.3", "Ta 1.1"], "band": [[0.0, 0.0], [0.2, 0.13], [0.9, 0.68], [1.2], [1.4, 0.77], [1.4, 0.51], [1.5, 0.21], [1.7, 0.32], [2.2, 0.55], [2.5, 0.63], [3.0, 0.52]], "band's_warnings": ["neb_end_point"], "other_bands'_tops_eV": ["2.35 (unfinished)", "2.44 (unfinished)", "2.46 (unfinished)"], "moved_with_spin": false, "rise_in_the_cell's_pressure_from_start_to_top_GPa": 0.41}}, {"cell": 2, "took_the_site_of_a_host_atom": "Ni", "solution_energy_eV": {"r²SCAN": -0.33, "PBEsol": -0.52, "RPBE": -0.29}, "barrier_eV": {"r²SCAN": 0.81, "PBEsol": 0.76, "RPBE": 0.75}, "top_over_the_element_eV": {"r²SCAN": 0.48, "PBEsol": 0.24, "RPBE": 0.47}, "end_over_start_eV": {"r²SCAN": -0.6, "PBEsol": -0.54, "RPBE": -0.47}, "log10_of_the_hop's_rate_per_s": {"100 °C": {"r²SCAN": 2.0, "PBEsol": 2.6, "RPBE": 2.7, "spread": 0.7}, "400 °C": {"r²SCAN": 7.1, "PBEsol": 7.4, "RPBE": 7.5, "spread": 0.4}}, "in_r²SCAN": {"start's_distance_from_the_void_Å": 1.6, "at_the_start": {"neighbours": {"Ni": {"count": 4, "shortest_Å": 2.32, "mean_Å": 2.39}, "Ta": {"count": 6, "shortest_Å": 2.6, "mean_Å": 2.83}}, "charge_e": -0.65, "volume_Å³": 15.9, "moment_μB": 0.0, "atoms_near": "Ni 2.03 0.76 -0.83; Ni -0.48 1.88 -1.34; Ni 0.70 2.09 0.92; Ni 1.75 -0.16 1.78; Ta -2.29 -0.94 0.80; Ta 1.23 -2.18 -1.06; Ta -0.63 0.78 2.58; Ta 0.00 -2.15 1.79; Ta -0.92 -0.97 -2.50; Ta -2.57 1.95 0.29; Ni -2.82 0.68 -1.87; Ta 1.31 1.22 -3.10"}, "host_atoms_displaced_over_1_Å_at_the_start": {"Ni": 2, "Ta": 4}, "rise_in_the_cell's_pressure_on_insertion_GPa": 2.16, "estimated_change_at_a_relaxed_volume_eV": {"solution_energy": -0.09, "barrier": -0.02}, "at_the_top": {"neighbours": {"Ni": {"count": 4, "shortest_Å": 2.24, "mean_Å": 2.37}, "Ta": {"count": 6, "shortest_Å": 2.57, "mean_Å": 2.87}}, "charge_e": -0.53, "volume_Å³": 15.6, "moment_μB": 0.0, "atoms_near": "Ni 0.71 1.91 0.93; Ni -2.19 -0.24 -0.76; Ni 2.20 -0.10 0.80; Ta -0.25 -2.07 -1.50; Ni -0.41 0.64 -2.46; Ta -1.91 1.24 1.42; Ta 2.18 0.24 -1.64; Ta -1.39 -1.69 1.74; Ni 0.95 2.63 -1.49; Ta 0.36 -0.04 3.19; Ta -1.69 2.55 -0.97; Ta 1.91 -2.89 0.04"}, "moving_most_across_the_top": "Ni, 2.3 Å from the guest", "at_the_end": {"neighbours": {"Ni": {"count": 5, "shortest_Å": 2.21, "mean_Å": 2.34}, "Ta": {"count": 5, "shortest_Å": 2.64, "mean_Å": 2.8}}, "charge_e": -0.51, "volume_Å³": 14.4, "moment_μB": 0.0}, "jump_Å": 2.15, "neighbours_left_behind": 5, "other_atoms_that_moved_over_1_Å": ["Ni 1.8", "Ni 1.6", "Ni 1.4"], "band": [[0.0, 0.0], [0.1, 0.04], [0.2, 0.17], [0.3, 0.17], [0.5, 0.17], [0.9, 0.33], [1.4, 0.71], [1.6, 0.82], [1.9, 0.17], [2.0, -0.45], [2.1, -0.63]], "other_bands'_tops_eV": ["1.17", "3.32", "1.41 (unfinished)", "1.45 (unfinished)"], "moved_with_spin": false, "rise_in_the_cell's_pressure_from_start_to_top_GPa": 0.24}}, {"cell": 3, "took_the_site_of_a_host_atom": "Ni", "solution_energy_eV": {"r²SCAN": -0.13, "PBEsol": -0.27, "RPBE": -0.09}, "barrier_eV": {"r²SCAN": 1.84, "PBEsol": 1.77, "RPBE": 1.54}, "top_over_the_element_eV": {"r²SCAN": 1.71, "PBEsol": 1.5, "RPBE": 1.45}, "end_over_start_eV": {"r²SCAN": -0.13, "PBEsol": -0.18, "RPBE": -0.17}, "log10_of_the_hop's_rate_per_s": {"100 °C": {"r²SCAN": -11.9, "PBEsol": -11.0, "RPBE": -7.9, "spread": 4.0}, "400 °C": {"r²SCAN": -0.6, "PBEsol": -0.1, "RPBE": 1.6, "spread": 2.2}}, "in_r²SCAN": {"start's_distance_from_the_void_Å": 1.8, "at_the_start": {"neighbours": {"Ni": {"count": 5, "shortest_Å": 2.34, "mean_Å": 2.49}, "Ta": {"count": 7, "shortest_Å": 2.71, "mean_Å": 2.92}}, "charge_e": -0.49, "volume_Å³": 15.7, "moment_μB": 0.0, "atoms_near": "Ni 0.92 0.92 -1.95; Ni 2.19 0.99 0.18; Ni -1.76 -0.03 1.68; Ni 0.12 -1.63 -1.82; Ta -2.10 -1.71 -0.13; Ta 1.46 -0.33 2.32; Ni -0.47 -2.07 1.82; Ta -2.46 1.43 -0.33; Ta -0.33 2.04 2.06; Ta -1.41 0.29 -2.58; Ta 2.55 -1.46 -0.75; Ta 0.73 3.11 -0.26; Ta 0.26 -3.55 -0.15"}, "host_atoms_displaced_over_1_Å_at_the_start": {"Ni": 1}, "rise_in_the_cell's_pressure_on_insertion_GPa": 2.28, "estimated_change_at_a_relaxed_volume_eV": {"solution_energy": -0.1, "barrier": -0.07}, "at_the_top": {"neighbours": {"Ni": {"count": 4, "shortest_Å": 2.31, "mean_Å": 2.41}, "Ta": {"count": 6, "shortest_Å": 2.7, "mean_Å": 2.76}}, "charge_e": -0.67, "volume_Å³": 15.7, "moment_μB": 0.0, "atoms_near": "Ni -1.70 -0.31 1.53; Ni 1.32 -0.65 -1.81; Ni 2.31 0.67 -0.02; Ni -0.13 -2.33 1.18; Ta 1.57 -0.62 2.12; Ta -1.85 -1.92 -0.65; Ta -2.45 1.07 -0.67; Ta -0.13 2.12 1.77; Ta 0.70 2.57 -0.79; Ta -0.83 0.04 -2.68; Ta 2.66 -2.05 -0.54"}, "moving_most_across_the_top": "Ni, 2.3 Å from the guest", "at_the_end": {"neighbours": {"Ni": {"count": 5, "shortest_Å": 2.35, "mean_Å": 2.5}, "Ta": {"count": 6, "shortest_Å": 2.59, "mean_Å": 2.8}}, "charge_e": -0.64, "volume_Å³": 15.4, "moment_μB": 0.0}, "jump_Å": 2.2, "neighbours_left_behind": 6, "other_atoms_that_moved_over_1_Å": ["Ni 2.5"], "band": [[0.0, 0.0], [0.2, 0.24], [0.2, 0.85], [0.2, 0.76], [0.4, 1.98], [0.7, 1.53], [0.9, 0.94], [1.0, 1.5], [0.8, 1.43], [1.0, 1.22], [2.2, -0.04]], "other_bands'_tops_eV": ["2.80", "3.08", "2.52 (unfinished)", "3.38 (unfinished)"], "moved_with_spin": false, "rise_in_the_cell's_pressure_from_start_to_top_GPa": 0.68}}, {"cell": 3, "took_the_site_of_a_host_atom": "Ni", "solution_energy_eV": {"r²SCAN": 0.71, "PBEsol": 0.5, "RPBE": 0.61}, "barrier_eV": {"r²SCAN": 1.8, "PBEsol": 1.72, "RPBE": 1.56}, "top_over_the_element_eV": {"r²SCAN": 2.52, "PBEsol": 2.22, "RPBE": 2.17}, "end_over_start_eV": {"r²SCAN": 1.37, "PBEsol": 1.35, "RPBE": 1.15}, "log10_of_the_hop's_rate_per_s": {"100 °C": {"r²SCAN": -11.5, "PBEsol": -10.4, "RPBE": -8.2, "spread": 3.3}, "400 °C": {"r²SCAN": -0.4, "PBEsol": 0.2, "RPBE": 1.4, "spread": 1.8}}, "in_r²SCAN": {"start's_distance_from_the_void_Å": 1.6, "at_the_start": {"neighbours": {"Ni": {"count": 4, "shortest_Å": 2.37, "mean_Å": 2.46}, "Ta": {"count": 7, "shortest_Å": 2.67, "mean_Å": 2.8}}, "charge_e": -0.67, "volume_Å³": 15.7, "moment_μB": 0.0, "atoms_near": "Ni -1.12 -0.46 -2.04; Ni -0.54 2.10 1.01; Ni -0.53 -2.40 -0.51; Ni 2.47 0.38 -0.57; Ta 1.76 0.77 1.86; Ta 1.38 -1.37 -1.87; Ta -0.96 0.23 2.60; Ta -2.71 -0.74 0.08; Ta 1.52 -2.12 1.09; Ta -1.80 1.85 -1.23; Ta 1.16 2.44 -1.10; Ni -1.12 -2.36 2.00; Ni -2.96 1.61 1.04"}, "host_atoms_displaced_over_1_Å_at_the_start": {"Ni": 3, "Ta": 1}, "rise_in_the_cell's_pressure_on_insertion_GPa": 2.51, "estimated_change_at_a_relaxed_volume_eV": {"solution_energy": -0.13, "barrier": -0.05}, "at_the_top": {"neighbours": {"Ni": {"count": 4, "shortest_Å": 2.3, "mean_Å": 2.35}, "Ta": {"count": 6, "shortest_Å": 2.66, "mean_Å": 2.93}}, "charge_e": -0.48, "volume_Å³": 16.2, "moment_μB": 0.0, "atoms_near": "Ni -1.77 -1.44 0.32; Ni -0.44 1.14 -1.95; Ni -0.48 -0.70 2.23; Ni 1.71 -0.26 -1.67; Ta 2.30 -0.39 1.28; Ta -2.45 1.30 0.03; Ta 1.94 1.94 -0.73; Ta 0.55 -2.76 1.19; Ta -0.50 -2.39 -1.83; Ni -2.59 -0.42 -1.76; Ta -0.43 1.99 2.44; Ni -2.72 0.13 2.13"}, "moving_most_across_the_top": "Ni, 2.4 Å from the guest", "at_the_end": {"neighbours": {"Ni": {"count": 5, "shortest_Å": 2.4, "mean_Å": 2.55}, "Ta": {"count": 7, "shortest_Å": 2.71, "mean_Å": 2.89}}, "charge_e": -0.6, "volume_Å³": 16.1, "moment_μB": 0.0}, "jump_Å": 2.58, "neighbours_left_behind": 6, "other_atoms_that_moved_over_1_Å": ["Ni 2.5", "Ta 2.2", "Ni 1.3"], "band": [[0.0, 0.0], [0.1, 0.12], [0.3, 0.37], [0.4, 0.32], [0.6, 0.32], [0.8, 0.52], [1.2], [1.7, 1.45], [2.0, 1.63], [2.4, 1.42], [2.6, 1.32]], "other_bands'_tops_eV": ["2.47 (unfinished)", "2.65 (unfinished)", "2.96 (unfinished)"], "moved_with_spin": false, "rise_in_the_cell's_pressure_from_start_to_top_GPa": 0.45}}], "run_times": ["a search for paths on the learned potential PET-MAD-S 1.6 (101 atoms): 4,129 s on 16 vCPUs (Intel Xeon).", "r²SCAN relaxations and elastic bands in our DFT code, for a guest in a void, 12 runs (101 atoms): 40 to 172 s each on one H100.", "searches for saddles and their ends with a learned potential, and not DFT, 6 runs (101 atoms): 50 to 185 s each on one shared H100.", "searches for lower electronic states, and single points in r²SCAN, PBEsol and RPBE, in our DFT code, 7 runs (100 to 101 atoms): 60 to 212 s each on one H100.", "r²SCAN relaxation of an element's crystal in our DFT code (2 atoms): 7 s on 8 vCPUs (AMD EPYC).", "PBEsol relaxation of an element's crystal in our DFT code (2 atoms): 6 s on 8 vCPUs (AMD EPYC).", "RPBE relaxation of an element's crystal in our DFT code (2 atoms): 7 s on 8 vCPUs (AMD EPYC).", "searches for lower electronic states, and single points in r²SCAN, PBEsol and RPBE, in our DFT code, 2 runs (100 atoms): 58 to 72 s each on one H200."]}